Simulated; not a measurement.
{"step": "CH3OH* → CH3* + OH*", "face": "Ru(10-11)", "about": "Part of a network of reactions for the thermal atomic layer deposition of Ru on itself. The slab was cut from the crystal at rev-vdW-DF2's lattice (a = 2.711, c = 4.276 Å), and is 6.5 Å thick, with its lowest 50% of atoms held. In rev-vdW-DF2 its surface energy is 10% above that of the lowest face that was tried, (0001). In rev-vdW-DF2's tests of this slab with Cl, CO and an adatom, a finer k-mesh than the energies' moved an energy of adsorption by up to 0.02 eV (1.0%), a wider cell (where the site was the same) by 0.008 eV (0.4%), and more held layers by 0.09 eV (4.8%), where the percentages are of those energies' mean size.", "method": "Plane-wave PAW DFT in our DFT code. rev-vdW-DF2 made the structures and vibrations, from starts that learned potentials proposed, and r²SCAN+rVV10, optB88-vdW and RPBE are single points on those structures. optB88-vdW is close kin to rev-vdW-DF2, so their agreement shows little, and RPBE has no dispersion, so it binds large fragments too weakly. A star marks what is adsorbed. Each fragment is alone in its cell on a clean face, where a film that grows is crowded and rough. Energies are electronic, with no zero-point energy unless they say so. The slab is Ru56, with its lowest 28 atoms held, in a cell of 0.93 nm² by 25 Å, with a dipole correction. Its k-mesh is 2×2 shifted for structures and 3×3 for energies, which are extrapolated from a Gaussian smearing of 0.2 eV. Each energy had a search for lower electronic states. rev-vdW-DF2's also tested for a magnet, and the other methods have spin only where it found one. Wavenumbers are with the slab held still, so by the reduced mass the stretch of a bond to one of its atoms is too low, by up to about half where that atom is much the lighter. Reactants and products are each at their lowest found, and apart, from runs that aren't among those timed here. Free molecules and solids were relaxed in rev-vdW-DF2 too, in cells and meshes of their own, and each method has one cutoff for them and the slab. Atoms count as bonded within 1.22 times the sum of their covalent radii plus 0.1 Å, and hollows of different stacking aren't told apart.", "search": "The learned potential PET-MAD began 18 scans and 40 guesses with the bonds half made, and refined the lowest, which it also tried at 24 other places. Another learned potential climbed from 32 copies of the lowest tops. DFT tried 2 of the lowest paths, and a lower one may exist. Moves between sites and conformers are taken to be faster than the step. One calculator jumped between all these structures, which is the likely cause of any warning on its trajectory's energy.", "known_errors": ["Against 15 barriers of small molecules on Ru, Rh, Ir and NiAl, derived from measurements (three are those of functionals that match molecular beams, one of them RPBE), the mean absolute error was 0.41 eV (46% of the mean size) in rev-vdW-DF2, 0.50 (55%) in r²SCAN+rVV10, 0.35 (39%) in optB88-vdW and 0.16 (18%) in RPBE. On average rev-vdW-DF2 put the 7 from the gas 0.56 eV (77%) too low, the 5 splittings on the surface 0.29 eV (31%) too low and the 3 recombinations 0.28 eV (22%) too high. In rev-vdW-DF2, 29 differences between them of over 0.2 eV (0.87 on average) were 58% off, and 86% had the right sign. So rev-vdW-DF2 missed our pass mark (0.2 eV and 25%, with differences under 50% off and 85% right in sign). RPBE met it. Trends between faces are barely tested. No measured case had a halogen, a precursor or a large ligand, or was on Mo or a silicide.", "A random 162 steps were searched again on PET-MAD alone, about three times as hard and from another seed. In rev-vdW-DF2 its top was over 0.1 eV lower (about 14% of a typical barrier) in 24, and that much higher in 11. Only 10 of the lower ones were converged saddles that lead to the products, and those were at most 0.5 eV lower.", "As a test of the program alone, VASP made r²SCAN+rVV10 single points on the same structures for 1099 steps of smaller fragments without spin. Its barriers differed from our DFT code's by a mean 0.004 eV (0.6% of their mean size), and by at most 0.03."], "outcome": "The top is a saddle that was converged on DFT's forces, with a negative curvature along its mode. DFT relaxations from its two sides gave the structures before and after it. Those could stop at 0.05 eV/Å, so either may be a shelf and no true minimum.", "top_above_the_reactants_eV": {"rev-vdW-DF2": 1.36, "r²SCAN+rVV10": 1.45, "optB88-vdW": 1.38, "RPBE": 1.56, "range": "0.20 eV, 14% of their mean size (0.09 eV without RPBE)"}, "top_above_the_free_molecule_eV": {"rev-vdW-DF2": 0.54, "r²SCAN+rVV10": 0.48, "optB88-vdW": 0.52, "RPBE": 1.33, "range": "0.85 eV, 118% of their mean size (0.06 eV without RPBE)", "signs": "agree"}, "reaction_energy_eV": {"rev-vdW-DF2": -1.35, "r²SCAN+rVV10": -1.57, "optB88-vdW": -1.2, "RPBE": -0.9, "range": "0.67 eV, 53% of their mean size (0.37 eV without RPBE)", "signs": "agree"}, "rates": {"about": "By transition-state theory, at kT/h over the highest in free energy of the top and the two sides, with no tunnelling, diffusion or count of equivalent paths. Where two fragments meet, a constant is per site, and is to be multiplied by both coverages. The adsorbate's atoms vibrate harmonically on a rigid slab, with imaginary modes and those under 50 cm⁻¹ raised to that, which understates the entropy of what is loosely bound.", "°C": [200, 300, 400], "forward": {"rev-vdW-DF2_zero_point_change_to_the_top_eV": -0.15, "rev-vdW-DF2_prefactor_over_the_top_at_300_°C_per_s": "2.3e+12", "log10_rate_constant_per_s": {"rev-vdW-DF2": [-0.7, 1.7, 3.3], "r²SCAN+rVV10": [-1.7, 0.9, 2.6], "optB88-vdW": [-0.9, 1.5, 3.2], "RPBE": [-2.8, -0.1, 1.8], "range": [2.1, 1.8, 1.5], "range_without_RPBE": [1.0, 0.8, 0.7]}}, "backward": {"rev-vdW-DF2_zero_point_change_to_the_top_eV": 0.04, "rev-vdW-DF2_prefactor_over_the_top_at_300_°C_per_s": "4.4e+13", "log10_rate_constant_per_s": {"rev-vdW-DF2": [-15.6, -10.5, -6.9], "r²SCAN+rVV10": [-19.0, -13.2, -9.2], "optB88-vdW": [-14.2, -9.3, -5.9], "RPBE": [-13.0, -8.3, -5.0], "range": [6.0, 4.9, 4.2], "range_without_RPBE": [4.8, 3.9, 3.3]}}, "from_the_gas": {"about": "Of an ideal gas that is trapped at every collision, and then either leaves or takes this step, on 15 sites a nm².", "collisions_per_site_and_s_at_10_Pa": [14000.0, 13000.0, 12000.0], "log10_chance_per_collision": {"rev-vdW-DF2": [-8.6, -7.6, -6.8], "r²SCAN+rVV10": [-8.0, -7.1, -6.4], "optB88-vdW": [-8.4, -7.4, -6.7], "RPBE": [-17.0, -14.6, -12.8], "range": [9.0, 7.5, 6.4], "range_without_RPBE": [0.6, 0.5, 0.4]}}}, "in_rev-vdW-DF2": {"apart": {"CH3OH*": "O to 1 Ru", "CH3*": "C to 3 Ru", "OH*": "O to 3 Ru"}, "along_the_path": {"before": {"eV_against_the_top_on_the_structures_mesh": -1.32, "parting_C1–O5_Å": 1.45, "bonded": "O to 1 Ru"}, "top": {"eV_against_the_top_on_the_structures_mesh": 0.0, "parting_C1–O5_Å": 1.93, "bonded": "O to 2 Ru"}, "after": {"eV_against_the_top_on_the_structures_mesh": -2.11, "parting_C1–O5_Å": 2.91, "bonded": "C to 2 Ru; H to 1 Ru; O to 2 Ru"}}, "at_the_top": {"bonds_to_the_slab_Å": {"O5–Ru(s)": [2.14, 2.16]}, "own_bonds_Å": {"C1–H2": 1.1, "C1–H3": 1.09, "C1–H4": 1.09, "O5–H6": 1.0}, "bader_charge_e": -0.21, "bader_charges_e": {"C1": 0.02, "H2": 0.07, "H3": 0.08, "H4": 0.06, "O5": -0.95, "H6": 0.53}, "work_function_eV": {"clean": 5.2, "with_it": 4.52}, "d_band_centre_of_the_bonded_atoms_when_clean_eV": -1.37, "largest_move_of_a_slab_atom_Å": 0.13, "wavenumbers_cm-1": "553i 78 130 147 161 235 341 618 638 785 838 1068 1354 1360 2944 3095 3171 3178", "structure_Å": "C1 0.00 0.00 2.73; H2 -0.24 0.99 2.33; H3 -0.86 -0.62 2.97; H4 0.83 -0.01 3.43; O5 0.82 -1.34 1.62; H6 1.81 -1.26 1.67; Ru(s) 0.33 0.13 0.12; Ru(s) 0.30 -2.71 0.05"}}, "notes": ["No barrier was sought between the gas and its adsorbed state."], "run_times": ["a search for a fragment's poses with the learned potential PET-MAD (62 atoms): 132 s on 16 vCPUs (AMD EPYC).", "a search for a step's saddles with the learned potential PET-MAD (62 atoms): 760 s on 16 vCPUs (AMD EPYC).", "rev-vdW-DF2 search for a saddle and its ends in our DFT code, with the learned potential PET-MAD choosing the steps, 2 runs (62 atoms): 258 to 635 s each on 16 vCPUs (AMD EPYC).", "rev-vdW-DF2 relaxation of a slab in our DFT code (56 atoms): 27 s on 16 vCPUs (AMD EPYC).", "rev-vdW-DF2 single point on a slab in our DFT code, with a search for lower electronic states, 3 runs (56 to 62 atoms): 19 to 386 s each on 16 vCPUs (AMD EPYC).", "r²SCAN+rVV10 single point on a slab in our DFT code, with a search for lower electronic states, 2 runs (56 to 62 atoms): 107 to 233 s each on 16 vCPUs (AMD EPYC, Intel Xeon).", "optB88-vdW single point on a slab in our DFT code, with a search for lower electronic states, 2 runs (56 to 62 atoms): 68 to 97 s each on 16 vCPUs (Intel Xeon).", "RPBE single point on a slab in our DFT code, with a search for lower electronic states, 2 runs (56 to 62 atoms): 29 to 30 s each on 16 vCPUs (AMD EPYC).", "searches for saddles and their ends with a learned potential, and not DFT (62 atoms): 26 s on one shared H100.", "rev-vdW-DF2 force constants of an adsorbate by finite differences in our DFT code (62 atoms): 390 s on 16 vCPUs (AMD EPYC)."]}